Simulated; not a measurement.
{"formula": "Ca3Ag5Ga6", "space_group": "Immm", "property": "electric field gradients and quadrupole couplings", "method": {"name": "r²SCAN", "program": "dft", "known_error": "In our tests on 74 crystals, 83 quadrupole couplings of various elements lay typically 10% from the measured ones, and within 25% four times in five, though small ones can be far off."}, "notes": ["The gradients are for atoms at rest. Vzz is the tensor's principal value of largest size. A coupling is the size of eQVzz/h, for the isotope's tabulated quadrupole moment Q (Stone, IAEA, INDC(NDS)-0833, 2021). A site's number counts its element's sites in the structure's order."], "caution": "Some of these results are doubtful; see the notes after them.", "structure": {"cell": {"a": 4.298, "b": 9.997, "c": 13.069}, "sites": [["Ca", "2a", 0, 0, 0], ["Ca", "4i", 0, 0, 0.3055], ["Ag", "2d", 0.5, 0, 0.5], ["Ag", "8l", 0, 0.359, 0.3307], ["Ga", "4h", 0, 0.2053, 0.5], ["Ga", "8l", 0, 0.2862, 0.1275]], "relaxed_in": "r²SCAN", "starting_structure": "a calculated one from the Alexandria database"}, "values": {"sites": {"Ca1": {"Vzz_1e21_V_per_m2": 1.57, "asymmetry": 0.07, "isotope": "43Ca", "quadrupole_coupling_size_MHz": 1.54, "highest_NQR_line_MHz": 0.331}, "Ca2": {"Vzz_1e21_V_per_m2": -1.73, "asymmetry": 0.64, "isotope": "43Ca", "quadrupole_coupling_size_MHz": 1.71, "highest_NQR_line_MHz": 0.351}, "Ag1": {"Vzz_1e21_V_per_m2": 3.99, "asymmetry": 0.23}, "Ag2": {"Vzz_1e21_V_per_m2": -5.36, "asymmetry": 0.11}, "Ga1": {"Vzz_1e21_V_per_m2": 3.46, "asymmetry": 0.9, "Vzz_axis": "along b", "isotope": "69Ga", "quadrupole_coupling_size_MHz": 14.3, "highest_NQR_line_MHz": 8.05}, "Ga2": {"Vzz_1e21_V_per_m2": 3.06, "asymmetry": 0.56, "Vzz_axis": "along c (towards a neighbouring Ag)", "isotope": "69Ga", "quadrupole_coupling_size_MHz": 12.7, "highest_NQR_line_MHz": 6.65}}}, "ground_state": {"method": "r²SCAN", "program": "dft", "energy_above_hull_meV_per_atom": 81, "magnetic_order": "none"}, "notes_on_the_results": {"notes": ["By Löwdin's projections, Ga1's p orbital along the axis of Vzz holds 0.85 electrons, and the two across it 0.78 each on average; Ga2's p orbital along the axis of Vzz holds 0.76 electrons, and the two across it 0.86 each on average. These counts move charge from anions to cations, so they compare only between sites with like neighbours, and to about 0.03 electron. In our tests an imbalance of under 0.2 electron followed the gradient poorly.", "At Ca1, Ca2, Ag1 and Ag2, a coarser mesh of k-points may change the gradient by up to a quarter, or by 0.04 × 10²¹ V/m² where it is small.", "Where the asymmetry is near 1, Vzz's sign and axis say little."]}, "run_times": {"this_property": ["r²SCAN single point with electric field gradients, 2 runs (14 atoms): 12 s (324 k-points) and 34 s (675 k-points) on 16 vCPUs.", "r²SCAN single point (14 atoms, 324 k-points): 23 s on 16 vCPUs (Intel Xeon).", "Together these used 18 vCPU-minutes."]}}